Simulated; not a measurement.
{"formula": "RbK2CdH5", "space_group": "I4/mcm", "property": "spin–orbit splittings at the band edges", "method": {"name": "r²SCAN with spin–orbit coupling", "program": "dft", "known_error": "In our tests on 11 semiconductors with no atom heavier than tellurium, r²SCAN's split-off energies were typically 5% under the measured ones (in Carrier and Wei, arXiv:cond-mat/0403409), while its gaps are usually too narrow, and its spin splittings have had only one test against measurement (Sakano et al., arXiv:1205.3005)."}, "notes": ["The bands, and so the gap, were made self-consistent with spin–orbit coupling, with no atom moved.", "The crystal has an inversion, which with time reversal keeps every level twofold, so no band's spins are split.", "Coordinates of k are in the reciprocal axes of the conventional cell.", "The remaining notes are on the crystal's structure and ground state.", "The gap in r²SCAN is typically 20 to 30% too narrow, by our tests."], "values": {"r²SCAN_gap_without_the_coupling_eV": 3.72, "r²SCAN_gap_with_the_coupling_eV": 3.72, "valence_top_at": "Γ", "conduction_bottom_at": "near k = (0.33, 0, 0)", "valence_spin_splitting_meV": 0, "valence_spin_splitting_coefficient_α_eV_Å": 0, "conduction_spin_splitting_meV": 0, "conduction_spin_splitting_coefficient_α_eV_Å": 0}, "structure": {"cell": {"a": 7.685, "c": 11.845}, "sites": [["Rb", "4a", 0, 0, 0.25], ["K", "8h", 0.1803, 0.6803, 0], ["Cd", "4b", 0, 0.5, 0.25], ["H", "4c", 0, 0, 0], ["H", "16l", 0.1323, 0.6323, 0.3452]], "relaxed_in": "r²SCAN", "starting_structure": "a calculated one from the Alexandria database"}, "ground_state": {"method": "r²SCAN", "program": "dft", "energy_above_hull_meV_per_atom": 0, "magnetic_order": "none"}, "notes_on_the_results": {"notes": ["Without the coupling, neither edge is a threefold level that lies clear of the other bands, so no split-off energy is given."]}, "run_times": {"this_property": ["r²SCAN+SOC single point with band energies (18 atoms, 3×3×3 k-mesh, with a search for the band edges over many further k-points): 19 s on 16 vCPUs (Intel Xeon)."]}}